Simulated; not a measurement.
{"formula": "Nd3NiAlS7", "space_group": "P6_3", "property": "phonon spectrum", "method": {"name": "harmonic phonons by finite displacements in r²SCAN", "program": "Our DFT code for the forces and phonopy 4.13 for the interpolation, with our own scripts for the force constants and sums", "known_error": "In our tests of r²SCAN on magnetic insulators, mostly with a U, the highest optical frequency at Γ, without any longitudinal shift, was typically 1% from the measured one and at worst 35% (17 crystals), and the entropy, which lacks the spins' part, up to 22% too low (4)."}, "notes": ["The force constants are from frozen waves at 4 distinct wavevectors, on a superlattice that is at least 12 Å across.", "The LO–TO splitting is from Born charges and ε∞ found by perturbation theory in our DFT code with PBEsol+U, on the crystal as relaxed in PBEsol+U, with a U of 6.2 eV on Ni, so the longitudinal modes and the highest frequency are less sure than the rest.", "The optical frequencies at Γ are without the shift of the longitudinal modes.", "The sums over the modes are given whether or not the crystal survives to each temperature, and leave out anharmonicity, thermal expansion and the spins' part.", "The sums also lack the part of the 4f electrons that are held in the core.", "An instability between the calculated wavevectors could be missed, as could a weak one to a uniform strain.", "The Debye temperature is that of a Debye spectrum with the same mean frequency, and can lie far from the usual one, which rests on the sound waves.", "The dispersion's lines are in the reciprocal axes of the conventional cell, and run from Γ up to the wave that doubles the primitive cell. A point with * is interpolated, which is least sure for the lowest branches, and can make a real mode imaginary. At ζ = 0 the longitudinal modes have their shift for that direction.", "Our tests of these vibrations against measurement had no crystal with a partly filled 4f shell in the core.", "The remaining notes are on the crystal's structure and ground state.", "Nd is calculated as trivalent, with its 4f electrons held in the core, so their moment and levels are left out. Its PAW file is pslibrary's, regenerated with an added f projector that was set by agreement with VASP.", "r²SCAN can choose the wrong magnetic order, or give one to a crystal that really has none."], "caution": "The crystal's structure or ground state is in some doubt; see the notes after the results.", "structure": {"cell": {"a": 9.877, "c": 6.203}, "sites": [["Nd", "6c", 0.1538, 0.3759, 0], ["Ni", "2a", 0, 0, 0.3219], ["Al", "2b", "1/3", "2/3", 0.4237], ["S", "2b", "1/3", "2/3", 0.7821], ["S", "6c", 0.0952, 0.2264, 0.5834], ["S", "6c", 0.0943, 0.5709, 0.2787]], "relaxed_in": "r²SCAN", "starting_structure": "a calculated one from the Materials Project"}, "values": {"has_imaginary_modes": false, "highest_frequency_cm-1": 492, "optical_frequencies_at_gamma_cm-1": [47, 73, 73, 76, 80, 80, 89, 89, 90, 94, 101, 101, 105, 105, 121, 121, 133, 134, 134, 145, 145, 148, 148, 156, 166, 166, 182, 184, 185, 185, 191, 191, 197, 201, 201, 206, 206, 207, 221, 221, 228, 228, 236, 238, 238, 239, 239, 240, 256, 256, 263, 265, 270, 270, 271, 279, 292, 295, 295, 297, 297, 359, 360, 434, 434, 449, 449, 474, 479], "highest_longitudinal_frequency_at_gamma_cm-1": 490, "frequencies_at_zone_boundary_cm-1": {"M": [40, 44, 50, 53, 71, 74, 76, 77, 82, 82, 90, 95, 95, 95, 97, 99, 107, 107, 124, 130, 134, 141, 142, 146, 147, 152, 160, 162, 176, 180, 182, 186, 186, 189, 192, 194, 196, 202, 208, 212, 218, 219, 225, 228, 230, 234, 236, 237, 240, 240, 241, 256, 260, 261, 265, 272, 272, 277, 286, 292, 298, 299, 302, 308, 359, 360, 434, 445, 450, 453, 476, 478], "L": [55, 55, 63, 63, 70, 70, 73, 73, 82, 82, 90, 90, 97, 97, 109, 109, 116, 116, 124, 124, 128, 128, 132, 132, 150, 150, 153, 153, 185, 185, 192, 192, 194, 194, 198, 198, 206, 206, 208, 208, 213, 213, 217, 217, 221, 221, 239, 239, 244, 244, 249, 249, 258, 258, 264, 264, 269, 269, 284, 284, 297, 297, 306, 306, 364, 364, 442, 442, 443, 443, 489, 489], "A": [56, 56, 58, 58, 66, 66, 67, 67, 71, 71, 97, 97, 107, 107, 110, 110, 119, 119, 123, 123, 126, 126, 134, 134, 148, 148, 151, 151, 183, 183, 191, 191, 191, 191, 203, 203, 206, 206, 208, 208, 212, 212, 216, 216, 226, 226, 239, 239, 245, 245, 254, 254, 254, 254, 264, 264, 270, 270, 288, 288, 293, 293, 304, 304, 364, 364, 441, 441, 442, 442, 490, 490]}, "dispersion_cm-1": {"(ζ, 0, 0)": {"ζ = 0": [0, 0, 0, 47, 73, 73, 76, 80, 80, 89, 89, 90, 94, 101, 103, 105, 105, 121, 121, 133, 134, 134, 145, 148, 148, 156, 158, 166, 167, 181, 184, 185, 185, 191, 192, 197, 201, 201, 206, 207, 218, 221, 227, 227, 232, 236, 238, 239, 239, 240, 240, 256, 256, 263, 265, 270, 271, 279, 290, 292, 295, 295, 297, 309, 359, 360, 434, 448, 449, 449, 474, 479], "ζ = 1/4*": [26, 27, 40, 53, 70, 72, 74, 76, 80, 87, 91, 93, 94, 98, 100, 103, 104, 120, 123, 130, 134, 137, 144, 146, 150, 155, 158, 163, 170, 182, 183, 185, 186, 189, 192, 197, 198, 201, 207, 210, 218, 220, 227, 228, 231, 233, 236, 238, 240, 240, 242, 255, 259, 263, 265, 271, 272, 279, 288, 291, 296, 298, 299, 309, 359, 360, 434, 446, 450, 452, 475, 479], "ζ = 1/2": [40, 44, 50, 53, 71, 74, 76, 77, 82, 82, 90, 95, 95, 95, 97, 99, 107, 107, 124, 130, 134, 141, 142, 146, 147, 152, 160, 162, 176, 180, 182, 186, 186, 189, 192, 194, 196, 202, 208, 212, 218, 219, 225, 228, 230, 234, 236, 237, 240, 240, 241, 256, 260, 261, 265, 272, 272, 277, 286, 292, 298, 299, 302, 308, 359, 360, 434, 445, 450, 453, 476, 478]}, "(ζ, ζ, 0)": {"ζ = 0": [0, 0, 0, 47, 73, 73, 76, 80, 80, 89, 89, 90, 94, 101, 103, 105, 105, 121, 121, 133, 134, 134, 145, 148, 148, 156, 158, 166, 167, 181, 184, 185, 185, 191, 192, 197, 201, 201, 206, 207, 218, 221, 227, 227, 232, 236, 238, 239, 239, 240, 240, 256, 256, 263, 265, 270, 271, 279, 290, 292, 295, 295, 297, 309, 359, 360, 434, 448, 449, 449, 474, 479], "ζ = 1/3*": [42, 55, 55, 55, 63, 63, 77, 77, 85, 88, 88, 91, 96, 98, 99, 99, 107, 107, 120, 133, 133, 140, 141, 141, 151, 151, 160, 161, 178, 178, 182, 187, 187, 190, 190, 197, 197, 197, 213, 213, 217, 222, 222, 229, 230, 234, 234, 238, 238, 239, 240, 259, 259, 261, 264, 273, 273, 277, 283, 296, 299, 299, 304, 304, 359, 359, 434, 448, 448, 453, 477, 477], "ζ = 1/2": [40, 44, 50, 53, 71, 74, 76, 77, 82, 82, 90, 95, 95, 95, 97, 99, 107, 107, 124, 130, 134, 141, 142, 146, 147, 152, 160, 162, 176, 180, 182, 186, 186, 189, 192, 194, 196, 202, 208, 212, 218, 219, 225, 228, 230, 234, 236, 237, 240, 240, 241, 256, 260, 261, 265, 272, 272, 277, 286, 292, 298, 299, 302, 308, 359, 360, 434, 445, 450, 453, 476, 478]}, "(0, 0, ζ)": {"ζ = 0": [0, 0, 0, 48, 73, 73, 76, 80, 80, 89, 89, 91, 94, 101, 101, 105, 105, 121, 121, 133, 134, 134, 145, 145, 148, 148, 156, 166, 170, 181, 185, 185, 191, 191, 197, 201, 201, 206, 206, 207, 221, 221, 227, 227, 229, 236, 238, 238, 239, 239, 241, 256, 256, 263, 267, 270, 270, 271, 292, 295, 295, 295, 297, 297, 360, 360, 434, 434, 449, 449, 479, 490], "ζ = 1/4*": [36, 36, 54, 61, 66, 67, 68, 74, 74, 82, 83, 92, 103, 103, 106, 106, 108, 121, 123, 129, 129, 134, 147, 147, 148, 150, 151, 153, 178, 182, 188, 188, 189, 193, 197, 201, 203, 205, 207, 211, 215, 220, 221, 222, 230, 230, 231, 235, 243, 245, 247, 254, 257, 261, 262, 268, 270, 271, 290, 291, 293, 295, 300, 302, 362, 362, 436, 437, 446, 447, 484, 491], "ζ = 1/2": [56, 56, 58, 58, 66, 66, 67, 67, 71, 71, 97, 97, 107, 107, 110, 110, 119, 119, 123, 123, 126, 126, 134, 134, 148, 148, 151, 151, 183, 183, 191, 191, 191, 191, 203, 203, 206, 206, 208, 208, 212, 212, 216, 216, 226, 226, 239, 239, 245, 245, 254, 254, 254, 254, 264, 264, 270, 270, 288, 288, 293, 293, 304, 304, 364, 364, 441, 441, 442, 442, 490, 490]}}, "density_of_states": {"bin_width_cm-1": 25, "percent_of_modes": [0, 2, 8, 10, 7, 8, 4, 11, 11, 10, 9, 6, 3, 0, 3, 0, 0, 5, 0, 3]}, "mean_frequency_cm-1": 206, "mean_frequency_by_element_cm-1": {"Nd": 107, "Ni": 145, "Al": 341, "S": 238}, "debye_temperature_of_the_mean_frequency_K": 395, "widest_gap_cm-1": 70, "branch_groups": [{"branches": 64, "range_cm-1": [0, 309], "kinetic_energy_percent": {"S": 59, "Nd": 28}}, {"branches": 2, "range_cm-1": [359, 364], "kinetic_energy_percent": {"S": 99}}, {"branches": 4, "range_cm-1": [434, 453], "kinetic_energy_percent": {"Al": 58, "S": 42}}, {"branches": 2, "range_cm-1": [474, 492], "kinetic_energy_percent": {"Al": 62, "S": 38}}], "zero_point_energy_meV_per_atom": 38.3, "vibrational_free_energy_meV_per_atom": {"50 K": 38, "100 K": 35, "200 K": 18, "298 K": -8, "600 K": -131, "1000 K": -353}, "vibrational_entropy_J_per_K_mol_atoms": {"50 K": 3.0, "100 K": 9.6, "200 K": 21.5, "298 K": 30.1, "600 K": 46.7, "1000 K": 59.2}, "isochoric_heat_capacity_J_per_K_mol_atoms": {"50 K": 5.9, "100 K": 13.5, "200 K": 20.4, "298 K": 22.6, "600 K": 24.3, "1000 K": 24.7}, "isochoric_specific_heat_at_298_K_J_per_g_K": 0.365, "mean_on_site_force_constant_N_per_m": {"Nd": 124, "Ni": 80, "Al": 219, "S": 120}, "rms_displacement_along_one_axis_at_298_K_Å": {"Nd": 0.091, "Ni": 0.095, "Al": 0.089, "S": 0.092}, "rms_displacement_along_one_axis_at_0_K_Å": {"Nd": 0.037, "Ni": 0.047, "Al": 0.051, "S": 0.051}, "rms_displacement_by_axis_at_298_K_Å": {"Nd": {"c": 0.094, "perpendicular to c": 0.089}, "Ni": {"c": 0.098, "perpendicular to c": 0.094}, "Al": {"c": 0.079, "perpendicular to c": 0.094}, "S": {"c": 0.092, "perpendicular to c": 0.092}}}, "ground_state": {"method": "r²SCAN", "program": "our DFT code", "energy_above_hull_meV_per_atom": 0, "magnetic_order_without_4f_moments": "antiferromagnetic"}, "notes_on_the_results": {"notes": ["The zone's boundary is listed only where a wave doubles the cell. The softest mode there has 77% of its kinetic energy on Nd and 20% on S, and moves the atoms mostly perpendicular to c. Nd moves furthest.", "The forces are those of its calculated antiferromagnetic order at 0 K.", "The remaining notes are on the crystal's structure and ground state.", "Without a U, the gap in r²SCAN of a compound with moments on an open d shell can be several times too narrow."]}, "run_times": {"this_property": ["Our DFT code, r²SCAN single point, 109 runs (spin-polarised): from 46 s (24 atoms, 72 k-points) to 3.7 min (48 atoms, 36 k-points) on 16 vCPUs (AMD EPYC), summing to 4.4 h.", "Our DFT code, PBEsol+U single point (24 atoms, 36 k-points, spin-polarised): 98 s on 4 vCPUs (AMD EPYC).", "Our DFT code, PBEsol+U single point (24 atoms, 96 k-points, spin-polarised): 58 s on 16 vCPUs (AMD EPYC).", "Our DFT code, PBEsol+U relaxation (24 atoms, 36 k-points, spin-polarised, 7 steps): 2.4 min on 16 vCPUs (AMD EPYC).", "Our DFT code, PBEsol+U single point with band energies, 2 runs (24 atoms, 96 k-points, spin-polarised): 68 s (bands at 41 k-points) and 1.7 min (bands at 59 k-points) on 16 vCPUs (AMD EPYC).", "Our DFT code, PBEsol+U DFPT permittivity and Born charges with their ground state (24 atoms, 45 k-points, 96-point k-mesh for the field's response in a reduced basis, spin-polarised): 8.8 min on 16 vCPUs (AMD EPYC).", "phonopy, phonon spectrum and thermal properties from given force constants (24 atoms): 5 s on 4 vCPUs (AMD EPYC).", "phonopy, phonon density of states from given force constants (24 atoms): 3 s on 4 vCPUs (AMD EPYC).", "phonopy, phonon dispersion from given force constants (24 atoms): 3 s on 4 vCPUs (AMD EPYC).", "Together these used 75 vCPU-hours."]}}